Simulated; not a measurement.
{"material": "amorphous Zn₀.₉Y₀.₁O₁.₀₅ on 4H-SiC", "family": "amorphous insulators on GaN and silicon carbide", "design": {"channel": "4H-SiC", "host": "Zn", "guest": "Y", "share": 0.1, "nitrogen": 0}, "what": "one cell of amorphous Zn₀.₉Y₀.₁O₁.₀₅", "formula": "Y6Zn58O67", "method": "Quenched from the melt with the learned potential PET-MAD, which also gave the vibrations, and relaxed with its cell in r²SCAN (our DFT code). The gap with vibrations is from one snapshot, so its difference from the gap at rest is noisy. A gap is at Γ. It passes over one filled level for every 20 anions, and up to as many empty ones that are spread over fewer than ten atoms. The optical permittivity is from r²SCAN in VASP.", "check_against_measurements": {"summary": "Barriers for holes were compared with 18 photoemission values from three groups, mostly of simple oxides on GaN. A change of insulator within one group's values was 0.63 eV off, against 1.03 eV for predicting no change, but among the metal oxides alone it was hardly better than predicting no change. Barriers for electrons failed the same check (1.6 eV off, no better than no change), and oxynitrides, the interface's own dipole and the other properties are unchecked.", "properties": {"barrier for holes": {"bar": "missed, with an error in a change of 0.63 eV, where 0.5 was allowed and predicting no change gives 1.03", "least_change_taken_as_resolved": "0.65 eV"}}, "failed": {"barrier for electrons": "an error in a change of 1.63 eV, against a bar of 0.50 and 1.60 for predicting no change"}}, "known_limit": "Against 12 measured cases on GaN and SiC, ten of this method's conduction edges were within about 0.8 eV, as often high as low. MgO's was about 3 eV too low, and that of an oxide of Al and Ti 1.5 eV too high. So a change in the barrier for electrons between insulators was no better than predicting none.", "caveats": ["By our own rule, a cell is partly crystallised if its cations' strongest Bragg peak is over half a perfect crystal's. Glassy ones have 0.15 to 0.4 of it, and some lie between.", "The hybrid's gaps of these glasses can miss those of real films by about 2 eV either way. Silica's is 9.9 eV against a measured 8.9 (Afanas'ev and Stesmans, 2000), and MgO's barriers on GaN are 2.3 eV for holes and 0.1 for electrons, against a measured 1.2 and 2.8 (Supardan and colleagues, 2019)."], "quench_ps": 15.6, "partly_crystallised": false, "density_g_cm3": 5.44, "optical_permittivity_zz": 4.232, "gap_ev": {"r2scan": 1.632, "hse06": 2.819, "dielectric_dependent_pbe0": 3.41, "dielectric_dependent_pbe0_with_vibrations": 3.331}, "cations": {"Y": {"anions_around": 6.5, "median_bond_angstrom": 2.309}, "Zn": {"anions_around": 3.966, "median_bond_angstrom": 1.978}}, "largest_force_left_ev_angstrom": 0.031, "structure_from_learned_potential": {"lattice_angstrom": [[11.816, 0.0, 0.0], [0.0, 11.816, 0.0], [0.0, 0.0, 11.816]], "sites_fractional": [["Zn", 0.8103, 0.1385, 0.603], ["Zn", 0.9096, 0.667, 0.5378], ["Zn", 0.6276, 0.3892, 0.0835], ["Zn", 0.0324, 0.911, 0.6133], ["O", 0.6734, 0.9958, 0.1], ["O", 0.5929, 0.1086, 0.3221], ["Y", 0.2008, 0.2647, 0.993], ["O", 0.2246, 0.3589, 0.4632], ["O", 0.2095, 0.4553, 0.9898], ["O", 0.1649, 0.105, 0.0879], ["Zn", 0.5676, 0.3774, 0.4149], ["Zn", 0.0737, 0.3102, 0.4177], ["Zn", 0.2798, 0.9333, 0.6929], ["O", 0.4222, 0.5683, 0.8378], ["Zn", 0.0318, 0.2824, 0.7123], ["O", 0.3146, 0.0806, 0.3436], ["Zn", 0.2945, 0.1979, 0.7468], ["Zn", 0.2186, 0.6567, 0.2838], ["O", 0.063, 0.185, 0.3144], ["O", 0.5661, 0.4702, 0.5705], ["Zn", 0.6983, 0.9941, 0.8088], ["Zn", 0.0063, 0.5679, 0.3464], ["Zn", 0.53, 0.6394, 0.944], ["O", 0.1908, 0.6127, 0.7815], ["Zn", 0.9253, 0.8152, 0.1803], ["Zn", 0.5893, 0.9493, 0.3808], ["Zn", 0.3514, 0.3099, 0.5506], ["O", 0.1673, 0.8186, 0.6525], ["O", 0.5063, 0.88, 0.2534], ["O", 0.8281, 0.4073, 0.8675], ["Zn", 0.2121, 0.1675, 0.2404], ["Zn", 0.1916, 0.7241, 0.5224], ["O", 0.4894, 0.2568, 0.4981], ["O", 0.4693, 0.7859, 0.9903], ["Zn", 0.0058, 0.0641, 0.1232], ["O", 0.4299, 0.0502, 0.0724], ["O", 0.1376, 0.2071, 0.8213], ["O", 0.8937, 0.8271, 0.5746], ["O", 0.3579, 0.2592, 0.8975], ["Zn", 0.5252, 0.8137, 0.5861], ["O", 0.8317, 0.0854, 0.4462], ["O", 0.9176, 0.1672, 0.7255], ["O", 0.8179, 0.5459, 0.6274], ["O", 0.5181, 0.7083, 0.4542], ["O", 0.6683, 0.7465, 0.6332], ["Zn", 0.1384, 0.8746, 0.2887], ["Zn", 0.226, 0.0472, 0.4815], ["Zn", 0.338, 0.7669, 0.0908], ["O", 0.2491, 0.7875, 0.3818], ["O", 0.7081, 0.0093, 0.6403], ["Zn", 0.3786, 0.9819, 0.2204], ["Zn", 0.6575, 0.5904, 0.6209], ["Zn", 0.675, 0.4683, 0.8611], ["O", 0.835, 0.5939, 0.4032], ["Y", 0.1598, 0.4821, 0.615], ["Y", 0.5253, 0.1744, 0.9048], ["Zn", 0.8076, 0.7862, 0.7137], ["O", 0.7169, 0.1431, 0.8826], ["O", 0.0101, 0.348, 0.5614], ["Zn", 0.7468, 0.1768, 0.3272], ["O", 0.5708, 0.3594, 0.8252], ["Zn", 0.7968, 0.2582, 0.7994], ["O", 0.9884, 0.8148, 0.0086], ["O", 0.9342, 0.688, 0.7881], ["O", 0.5379, 0.9854, 0.8591], ["Y", 0.839, 0.402, 0.5119], ["Zn", 0.9529, 0.282, 0.2168], ["O", 0.685, 0.6206, 0.8958], ["O", 0.4046, 0.8102, 0.6989], ["O", 0.7785, 0.8614, 0.8603], ["Zn", 0.4162, 0.7713, 0.3415], ["Zn", 0.3428, 0.6576, 0.7149], ["O", 0.7782, 0.7522, 0.1304], ["Zn", 0.5478, 0.0605, 0.6358], ["Zn", 0.6914, 0.6122, 0.1331], ["O", 0.3685, 0.6653, 0.2163], ["O", 0.7229, 0.8519, 0.3677], ["O", 0.9323, 0.0796, 0.9805], ["O", 0.7434, 0.2896, 0.6332], ["O", 0.158, 0.5103, 0.2825], ["Zn", 0.2568, 0.9876, 0.0185], ["Zn", 0.1385, 0.44, 0.1409], ["O", 0.9958, 0.9499, 0.2407], ["Zn", 0.4226, 0.8681, 0.8505], ["O", 0.3001, 0.3657, 0.6922], ["Zn", 0.4439, 0.5629, 0.4914], ["Zn", 0.9007, 0.4233, 0.0181], ["O", 0.4365, 0.4599, 0.3552], ["Zn", 0.456, 0.1211, 0.42], ["Zn", 0.2888, 0.4005, 0.3165], ["Zn", 0.078, 0.6816, 0.0823], ["O", 0.9819, 0.5724, 0.9995], ["Zn", 0.5467, 0.9306, 0.0203], ["O", 0.6077, 0.2382, 0.0695], ["O", 0.7747, 0.4619, 0.1187], ["Zn", 0.4846, 0.5525, 0.2275], ["Y", 0.8423, 0.7011, 0.9496], ["O", 0.6402, 0.5776, 0.2852], ["Zn", 0.7822, 0.4712, 0.2861], ["Zn", 0.5798, 0.3114, 0.6551], ["Zn", 0.0239, 0.0925, 0.8318], ["O", 0.2793, 0.0814, 0.6288], ["O", 0.7182, 0.3393, 0.3733], ["O", 0.2624, 0.9194, 0.8701], ["Zn", 0.4091, 0.4013, 0.8142], ["Zn", 0.912, 0.9334, 0.9172], ["Zn", 0.686, 0.6903, 0.3944], ["O", 0.4957, 0.9694, 0.5126], ["Zn", 0.9762, 0.0538, 0.3757], ["O", 0.0859, 0.9726, 0.4681], ["O", 0.2564, 0.313, 0.1818], ["O", 0.0171, 0.938, 0.7809], ["O", 0.2133, 0.7079, 0.9978], ["O", 0.5487, 0.5315, 0.0745], ["Zn", 0.0921, 0.5129, 0.8896], ["O", 0.9436, 0.4037, 0.3338], ["O", 0.3048, 0.6, 0.5655], ["O", 0.0477, 0.7116, 0.2417], ["Y", 0.1144, 0.782, 0.836], ["O", 0.0413, 0.4392, 0.7587], ["O", 0.8411, 0.1673, 0.1902], ["Zn", 0.774, 0.1267, 0.0415], ["Zn", 0.6852, 0.8701, 0.2022], ["Zn", 0.9016, 0.5245, 0.7637], ["O", 0.0635, 0.6121, 0.5051], ["O", 0.4912, 0.1804, 0.7172], ["Zn", 0.291, 0.5825, 0.9309], ["Zn", 0.7841, 0.9279, 0.5052], ["O", 0.2533, 0.8928, 0.1602], ["O", 0.0247, 0.3353, 0.0783], ["Zn", 0.561, 0.1153, 0.164]]}, "structure_after_r2scan": {"lattice_angstrom": [[11.748, 0.028, 0.079], [0.028, 11.931, -0.036], [0.079, -0.036, 11.754]], "sites_fractional": [["Zn", 0.8106, 0.1364, 0.6049], ["Zn", 0.9092, 0.6652, 0.5399], ["Zn", 0.6339, 0.3917, 0.0848], ["Zn", 0.0323, 0.9069, 0.6092], ["O", 0.6804, 0.9956, 0.0985], ["O", 0.5972, 0.1065, 0.3253], ["Y", 0.1988, 0.2629, 0.9929], ["O", 0.2253, 0.3622, 0.4631], ["O", 0.2106, 0.4537, 0.9894], ["O", 0.1596, 0.1052, 0.0892], ["Zn", 0.5706, 0.3789, 0.4143], ["Zn", 0.076, 0.3093, 0.419], ["Zn", 0.2752, 0.9298, 0.6936], ["O", 0.423, 0.5683, 0.8405], ["Zn", 0.0354, 0.2813, 0.713], ["O", 0.3182, 0.083, 0.3422], ["Zn", 0.2998, 0.1974, 0.7444], ["Zn", 0.2168, 0.6599, 0.2784], ["O", 0.0627, 0.185, 0.3161], ["O", 0.5666, 0.4715, 0.5693], ["Zn", 0.6993, 0.9949, 0.8081], ["Zn", 0.0079, 0.5678, 0.3469], ["Zn", 0.5335, 0.6426, 0.9427], ["O", 0.1898, 0.6117, 0.7824], ["Zn", 0.9259, 0.8154, 0.1799], ["Zn", 0.5852, 0.948, 0.3833], ["Zn", 0.3533, 0.3189, 0.5492], ["O", 0.1654, 0.8153, 0.6513], ["O", 0.5064, 0.8822, 0.2516], ["O", 0.8254, 0.406, 0.8693], ["Zn", 0.2131, 0.1671, 0.2403], ["Zn", 0.1948, 0.7201, 0.5217], ["O", 0.4913, 0.2597, 0.4989], ["O", 0.4735, 0.7892, 0.99], ["Zn", 0.9962, 0.0698, 0.1278], ["O", 0.4422, 0.0591, 0.0744], ["O", 0.1392, 0.2046, 0.8207], ["O", 0.8929, 0.826, 0.5717], ["O", 0.3582, 0.2619, 0.9008], ["Zn", 0.5224, 0.8128, 0.5863], ["O", 0.8334, 0.0835, 0.4474], ["O", 0.9188, 0.1679, 0.7248], ["O", 0.8173, 0.5443, 0.6289], ["O", 0.515, 0.7108, 0.4527], ["O", 0.6677, 0.7455, 0.6287], ["Zn", 0.137, 0.8781, 0.2955], ["Zn", 0.2311, 0.0436, 0.4807], ["Zn", 0.3394, 0.7701, 0.0897], ["O", 0.2489, 0.7861, 0.3806], ["O", 0.7061, 0.0087, 0.639], ["Zn", 0.3806, 0.986, 0.2122], ["Zn", 0.6568, 0.5895, 0.6253], ["Zn", 0.6712, 0.4671, 0.8577], ["O", 0.835, 0.5947, 0.4042], ["Y", 0.159, 0.4826, 0.6155], ["Y", 0.523, 0.1751, 0.9095], ["Zn", 0.805, 0.7861, 0.712], ["O", 0.7151, 0.1432, 0.8802], ["O", 0.0103, 0.347, 0.5631], ["Zn", 0.7502, 0.1759, 0.3304], ["O", 0.5688, 0.3574, 0.8225], ["Zn", 0.7963, 0.259, 0.7992], ["O", 0.9871, 0.8135, 0.0057], ["O", 0.9314, 0.6885, 0.7854], ["O", 0.5361, 0.9872, 0.8569], ["Y", 0.8391, 0.4, 0.5151], ["Zn", 0.953, 0.2853, 0.2195], ["O", 0.6858, 0.6198, 0.8833], ["O", 0.4023, 0.8085, 0.7018], ["O", 0.7756, 0.8609, 0.8601], ["Zn", 0.4162, 0.7727, 0.3378], ["Zn", 0.3436, 0.6555, 0.7171], ["O", 0.7774, 0.7517, 0.1305], ["Zn", 0.5434, 0.0556, 0.6419], ["Zn", 0.694, 0.6132, 0.1395], ["O", 0.37, 0.6662, 0.2126], ["O", 0.7205, 0.8522, 0.3676], ["O", 0.9328, 0.078, 0.9783], ["O", 0.7422, 0.2869, 0.6326], ["O", 0.1616, 0.5128, 0.2806], ["Zn", 0.2291, 0.9774, 0.0181], ["Zn", 0.1406, 0.4392, 0.1415], ["O", 0.9941, 0.9493, 0.2398], ["Zn", 0.4206, 0.871, 0.8526], ["O", 0.2988, 0.3659, 0.6939], ["Zn", 0.4465, 0.5643, 0.4889], ["Zn", 0.9021, 0.4251, 0.017], ["O", 0.4383, 0.4587, 0.3533], ["Zn", 0.4578, 0.1249, 0.4213], ["Zn", 0.2901, 0.4012, 0.3149], ["Zn", 0.0735, 0.6787, 0.0806], ["O", 0.9784, 0.5741, 0.9942], ["Zn", 0.5514, 0.934, 0.0187], ["O", 0.6146, 0.2416, 0.0703], ["O", 0.7783, 0.4652, 0.1228], ["Zn", 0.4853, 0.5532, 0.2265], ["Y", 0.8376, 0.7025, 0.9483], ["O", 0.6394, 0.5768, 0.29], ["Zn", 0.7848, 0.4726, 0.2901], ["Zn", 0.5773, 0.3072, 0.6544], ["Zn", 0.0258, 0.0899, 0.8269], ["O", 0.2728, 0.076, 0.6314], ["O", 0.722, 0.338, 0.3736], ["O", 0.2564, 0.9145, 0.8719], ["Zn", 0.4066, 0.4021, 0.8172], ["Zn", 0.9098, 0.9329, 0.9168], ["Zn", 0.6859, 0.6912, 0.3979], ["O", 0.4901, 0.9701, 0.5152], ["Zn", 0.9786, 0.0534, 0.3757], ["O", 0.0907, 0.9682, 0.4619], ["O", 0.2558, 0.3115, 0.1817], ["O", 0.0155, 0.9363, 0.7784], ["O", 0.2127, 0.7085, 0.0003], ["O", 0.555, 0.534, 0.0731], ["Zn", 0.0948, 0.5101, 0.8887], ["O", 0.9467, 0.4051, 0.336], ["O", 0.3063, 0.5983, 0.5668], ["O", 0.0457, 0.7097, 0.2411], ["Y", 0.1096, 0.7778, 0.8343], ["O", 0.0398, 0.438, 0.7593], ["O", 0.8462, 0.1668, 0.1892], ["Zn", 0.7757, 0.1297, 0.0378], ["Zn", 0.6869, 0.8736, 0.2026], ["Zn", 0.9004, 0.5243, 0.7658], ["O", 0.0644, 0.6108, 0.5058], ["O", 0.4839, 0.1783, 0.7192], ["Zn", 0.2915, 0.5833, 0.9358], ["Zn", 0.7837, 0.9271, 0.5035], ["O", 0.2528, 0.8953, 0.1613], ["O", 0.0247, 0.3375, 0.079], ["Zn", 0.5701, 0.1187, 0.1662]]}, "run_times": ["r²SCAN and HSE06 on the channel's crystal in our DFT code (8 atoms): 8 s on 16 vCPUs (Intel Xeon).", "melt, quench and vibrations of the glass with PET-MAD, 6 runs (131 atoms): 2,338 to 2,551 s each on 4 vCPUs (AMD EPYC).", "r²SCAN relaxation of the glass in our DFT code, 6 runs (131 atoms): 335 to 768 s each on 16 vCPUs (Intel Xeon).", "levels of the glass in our DFT code, once with HSE06 and twice with dielectric-dependent PBE0, 6 runs (131 atoms): 613 to 1,417 s each on 16 vCPUs (AMD EPYC, Intel Xeon).", "melt and quench of the insulator on the channel with PET-MAD, 10 runs (305 atoms): 718 to 2,008 s each on 16 vCPUs (AMD EPYC, Intel Xeon).", "r²SCAN relaxation of the stack in our DFT code, 10 runs (401 atoms): 384 to 842 s each on 16 vCPUs (Intel Xeon)."]}